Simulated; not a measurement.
{"what": "The passage of one Al atom through graphene with a divacancy rebuilt as three pentagons and three heptagons.", "series": ["Metals through graphene with a divacancy rebuilt as three pentagons and three heptagons (the metal changes)", "Al through openings in graphene (the opening changes)"], "method": "Plane-wave PAW DFT in our DFT code, with a smooth cutoff about 390 eV, Gaussian smearing of 0.05 eV, a dipole correction and a search for lower electronic states at each minimum and top. Structures, and every value that names no other method, are from r²SCAN+rVV10 on a shifted 2×2 k-mesh, at its own lattice constant. The values of HSE06+rVV10, rev-vdW-DF2, RPBE are single points at those structures, and not their own minima or saddles. HSE06's rVV10 has our DFT code's own fitted damping. RPBE has no dispersion. Each value under energies includes the change that r²SCAN+rVV10 gave on a shifted 4×4 k-mesh. The periodic cell is neutral, with one guest, and the sheet free-standing, with no substrate, metal film or field. Energies are static, with no zero-point or thermal terms, and with collinear spin and no spin–orbit coupling.", "search": "The learned potential PET-MAD-S 1.6 proposed the structures: it dropped the atom on up to ten spots of each face (or of one, where they're alike) and put it at 16 random places in the sheet, all within 2.3 Å of the defect's middle, and relaxed 6 ways through, of which 2 had their minima relaxed in DFT. The minima and tops given here were then relaxed in r²SCAN+rVV10, with every atom free and the cell fixed, the tops by a climbing elastic band. The atom was also dropped into the widest channel in r²SCAN+rVV10 itself. The path is the lowest over all those hops, which may be joined through copies by symmetry. Hops that looked far lower than the highest weren't climbed. No path was tried on which the atom stays behind in place of one of the sheet's, so a lower route may exist.", "lab_check": "The barriers are unchecked, as we found no measured one for a metal's passage through a known opening. Against related measurements, mostly on supported sheets or bulk crystals, r²SCAN+rVV10 missed two of our marks. Taking a top under the free atom's energy plus 0.3 eV as passable, it gave 4 of 5 reported outcomes (3 of them inferred with DFT's help), but not the only one that was blocked, Au at bilayer silica. For K on graphene it gave a binding 46% (0.46 eV) stronger, and a height just over 7% lower, than those on graphite, against marks of 25% and 7%. It met our marks on 6 bond lengths in graphene's holes (1.2% off on average; 4 are EXAFS fits of N-doped carbon powders) and on adatoms' sites and magnetism (5 of 6 right, but not Co's site).", "known_errors": "The search can miss a lower path or minimum. A second one, with other random starts and twice the effort, moved 5 of 58 random cases' barriers by over 0.1 eV: one down by 0.4 eV (53%), and four up by 8 to 14%. Another learned potential led DFT to a barrier over 0.1 eV lower in 2 of 27 (by 4 to 5%), and to such a deeper minimum in 1 of 28 (by 7% of its binding). Cells about twice as large moved 10 barriers by 0.05 eV on average (1.5% of their mean, but 45% of the smallest), and their binding energies by up to 7%, though the cases that depend most on the k-mesh weren't among them. In 4 cases VASP, on the same structures, differed by up to 0.02 eV in the barrier (at most 8%) and up to 0.13 eV in the binding energy (29% of that one).", "definitions": "A minimum counts if the guest has pulled none of the sheet's atoms from its place and lies within 3.1 Å of the defect's axis, or else only where no other was found. A landing is the lowest such one that an atom dropped from that side relaxed into, which can lie within the sheet, or at which the proposed paths stopped at over 0.5 Å from the middle on that side, if the way from there has the same top. A barrier is the path's top over that landing, so it leaves out the energy to get away again afterwards. The binding energy is the free atom's and the empty sheet's, less that of the deepest minimum that counts, which needn't lie on the path. A height is over the sheet's middle plane, as that lies about the atom. The solid metal is fcc Al.", "empty_sheet": {"cell": "C70", "unstrained_lattice_constant_A": 2.455, "faces_are_alike": true, "widest_straight_channel_radius_to_the_nuclei_A": 1.59, "buckling_A": 0.01, "cell_moment_muB": {"r²SCAN+rVV10": 0.0, "HSE06+rVV10": 0.0, "rev-vdW-DF2": 0.0, "RPBE": 0.0}, "about_the_moments": "On the finer k-mesh r²SCAN+rVV10 gives the cell 0.72 μB, so these moments, and the splitting of any levels, come partly from the coarser one.", "work_function_of_the_upper_face_eV": 4.74, "about": "This is the lowest form that was found from starts near the plain cut. One whose atoms have hopped to other sites could be lower."}, "free_atom_moment_muB": {"r²SCAN+rVV10": 1.0, "HSE06+rVV10": 1.0, "rev-vdW-DF2": 1.0, "RPBE": 1.0}, "energies": {"barrier_from_above_eV": {"r²SCAN+rVV10": 3.98, "HSE06+rVV10": 4.29, "rev-vdW-DF2": 4.33, "RPBE": 4.45}, "binding_energy_eV": {"r²SCAN+rVV10": 2.61, "HSE06+rVV10": 2.82, "rev-vdW-DF2": 2.53, "RPBE": 2.07}, "top_over_the_free_atom_eV": {"r²SCAN+rVV10": 1.37, "HSE06+rVV10": 1.47, "rev-vdW-DF2": 1.8, "RPBE": 2.38}, "deepest_minimum_over_the_solid_metal_eV": {"r²SCAN+rVV10": 1.13}, "top_over_the_solid_metal_eV": {"r²SCAN+rVV10": 5.11}, "deepest_minimum_over_an_adatom_on_the_perfect_sheet_eV": {"r²SCAN+rVV10": -1.53, "HSE06+rVV10": -1.68, "rev-vdW-DF2": -1.39, "RPBE": -1.42}, "top_over_an_adatom_on_the_perfect_sheet_eV": {"r²SCAN+rVV10": 2.45, "HSE06+rVV10": 2.61, "rev-vdW-DF2": 2.94, "RPBE": 3.03}}, "agreement": {"barrier_from_above": "The 4 functionals span 0.47 eV (12% of r²SCAN+rVV10's value), and agree on the sign.", "binding_energy": "The 4 functionals span 0.75 eV (29% of r²SCAN+rVV10's value), and agree on the sign.", "top_over_the_free_atom": "The 4 functionals span 1.01 eV (74% of r²SCAN+rVV10's value), and agree on the sign."}, "rates": {"about": "log₁₀ of the passages a second of an atom at the upper landing, by Arrhenius's law with an assumed, and not calculated, attempt frequency of 10¹³ per second. It leaves out getting away on the far side, and the atom's leaving by easier ways.", "at_100_C": {"r²SCAN+rVV10": -40.8, "HSE06+rVV10": -44.9, "rev-vdW-DF2": -45.5, "RPBE": -47.1, "spread_in_decades": 6.3}, "at_400_C": {"r²SCAN+rVV10": -16.8, "HSE06+rVV10": -19.1, "rev-vdW-DF2": -19.4, "RPBE": -20.3, "spread_in_decades": 3.5}}, "landing_from_above": {"height_A": 2.07, "nearest_neighbours_A": {"C": [2.31, 2.41, 2.41, 2.5, 2.5]}, "guest_hirshfeld_moment_muB": 0.0, "guest_bader_charge_e": 0.83, "largest_move_of_a_sheet_atom_A": 0.04, "cell_moment_muB": {"r²SCAN+rVV10": 0.0, "HSE06+rVV10": 0.0, "rev-vdW-DF2": 0.0, "RPBE": 0.0}, "work_function_of_the_upper_face_eV": 4.69}, "top_of_the_path": {"height_A": 0.74, "nearest_neighbours_A": {"C": [1.85, 1.88, 1.96, 2.05]}, "guest_hirshfeld_moment_muB": 0.0, "guest_bader_charge_e": 2.27, "sheet_bonds_opened": ["C–C from 1.52 to 2.75 Å", "C–C from 1.49 to 2.68 Å"], "largest_move_of_a_sheet_atom_A": 1.53, "cell_moment_muB": {"r²SCAN+rVV10": 0.0, "HSE06+rVV10": 0.01, "rev-vdW-DF2": 0.0, "RPBE": 0.0}, "work_function_of_the_upper_face_eV": 4.61, "energy_of_bending_the_sheet_alone_eV": 8.31}, "path": {"about": "From above to below, in r²SCAN+rVV10, without the finer mesh. Energies count from the landing from above, and the images' include the smearing's entropy.", "steps": [{"minimum_eV": 0.0, "height_A": 2.07, "nearest_neighbours_A": {"C": [2.31, 2.41, 2.41, 2.5, 2.5]}}, {"hop": "not climbed, as it looked far lower than the highest"}, {"minimum_eV": 0.23, "height_A": 2.12, "nearest_neighbours_A": {"C": [2.24, 2.48, 2.48]}}, {"hop": "climbed", "top_eV": 4.08, "images_height_A": [2.12, 2.1, 2.08, 1.65, 1.16, 0.74, 0.15, -0.29, -0.45], "images_eV": [0.23, 0.26, 0.46, 2.42, 3.95, 4.07, 3.93, 3.75, 3.71], "images_cell_moment_muB": [0, 0, 0, 0, 0, 0, 0, 0, 0]}, {"minimum_eV": 3.71, "height_A": -0.45, "nearest_neighbours_A": {"C": [1.82, 1.9, 2.04, 2.07]}}, {"hop": "climbed", "top_eV": 4.04, "images_height_A": [-0.45, -0.67, -0.99, -1.68, -2.07, -2.12], "images_eV": [3.71, 3.83, 4.04, 1.7, 0.33, 0.23], "images_cell_moment_muB": [0, 0, 0, 0, 0, 0]}, {"minimum_eV": 0.23, "height_A": -2.12, "nearest_neighbours_A": {"C": [2.24, 2.48, 2.48]}}, {"hop": "not climbed, as it looked far lower than the highest"}, {"minimum_eV": 0.0, "height_A": -2.07, "nearest_neighbours_A": {"C": [2.31, 2.41, 2.41, 2.5, 2.5]}}], "crosses_this_far_from_the_axis_A": 1.1, "higher_paths_tops_eV": [4.29]}, "structures": {"about": "Cartesian positions in Å, from r²SCAN+rVV10, of the guest and of 24 of the sheet's atoms about its way.", "cell": [[14.728, 0.0, 0.0], [-7.364, 12.755, 0.0], [0.0, 0.0, 14.0]], "empty": ["C -1.27 3.60 0.00", "C -0.17 2.70 0.00", "C 2.36 -2.65 0.00", "C 3.62 -3.43 0.00", "C 2.42 -1.20 0.00", "C 2.42 1.20 0.00", "C 3.75 0.69 0.00", "C 1.12 3.37 0.00", "C 2.36 2.65 0.00", "C 3.75 -0.70 0.00", "C -3.47 0.72 0.00", "C -2.48 -2.90 0.00", "C -1.27 -3.59 0.00", "C -3.48 -0.72 0.00", "C -2.25 -1.50 0.00", "C -2.25 1.50 0.00", "C -2.48 2.90 0.00", "C 1.16 -4.84 0.00", "C -0.17 -2.70 0.00", "C 1.12 -3.37 0.00", "C 0.00 0.00 0.00", "C 1.49 0.00 0.00", "C -0.74 1.29 0.00", "C -0.74 -1.29 0.00"], "landing_from_above": ["Al 2.53 0.00 2.08", "C -1.27 3.59 -0.02", "C -0.17 2.70 -0.01", "C 2.36 -2.67 -0.01", "C 3.61 -3.43 -0.01", "C 2.42 -1.21 0.00", "C 2.42 1.21 0.00", "C 3.75 0.70 0.01", "C 1.12 3.37 -0.01", "C 2.36 2.67 0.00", "C 3.75 -0.70 0.01", "C -3.48 0.72 0.00", "C -2.48 -2.90 0.02", "C -1.27 -3.59 0.01", "C -3.48 -0.72 0.01", "C -2.26 -1.50 0.01", "C -2.26 1.50 -0.01", "C -2.48 2.90 -0.02", "C 1.16 -4.85 -0.01", "C -0.17 -2.70 0.00", "C 1.12 -3.37 -0.01", "C -0.04 0.00 0.00", "C 1.49 0.00 0.02", "C -0.76 1.28 -0.01", "C -0.76 -1.28 0.00"], "top_of_the_path": ["Al 0.46 -1.20 1.14", "C -1.29 3.65 -0.28", "C -0.22 2.77 0.02", "C 2.48 -2.74 0.05", "C 3.70 -3.48 -0.15", "C 2.59 -1.28 0.11", "C 2.53 1.14 0.20", "C 3.84 0.66 -0.05", "C 1.12 3.35 0.10", "C 2.38 2.60 0.17", "C 3.87 -0.73 -0.11", "C -3.55 0.77 0.08", "C -2.46 -2.90 0.54", "C -1.20 -3.60 0.49", "C -3.61 -0.70 0.27", "C -2.51 -1.50 0.69", "C -2.40 1.65 0.01", "C -2.53 2.98 -0.32", "C 1.24 -4.94 -0.03", "C 0.05 -2.93 0.52", "C 1.26 -3.54 0.17", "C -0.88 0.32 0.80", "C 1.74 -0.10 0.39", "C -0.94 1.53 0.25", "C -1.45 -0.73 1.24"]}, "run_times": ["relaxation with r²SCAN+rVV10 in our DFT code (2 atoms): 4 s on 8 vCPUs (AMD EPYC).", "starting structures, relaxed by the learned potential PET-MAD-S 1.6 (70 atoms): 69 s on 4 vCPUs (AMD EPYC).", "r²SCAN+rVV10 relaxations in our DFT code, with searches for lower electronic states, 12 runs (70 to 71 atoms): 52 to 278 s each on 16 vCPUs (AMD EPYC, Intel Xeon).", "a search for resting places and paths, by the learned potential PET-MAD-S 1.6 (71 atoms): 928 s on 8 vCPUs (AMD EPYC).", "r²SCAN+rVV10 climbing elastic band in our DFT code, with a search for lower electronic states at its top, 4 runs (71 atoms): 392 to 1,865 s each on 16 vCPUs (AMD EPYC).", "single points in our DFT code, with searches for lower electronic states, by r²SCAN+rVV10, rev-vdW-DF2, RPBE, 4 runs (1 to 71 atoms): 145 to 439 s each on 16 vCPUs (AMD EPYC).", "HSE06+rVV10 single point in our DFT code, started from r²SCAN+rVV10's, with searches for lower electronic states, 4 runs (1 to 71 atoms): 21 to 33 s each on one H200.", "single points in our DFT code, with searches for lower electronic states, by r²SCAN+rVV10 (70 atoms): 122 s on 16 vCPUs (AMD EPYC).", "r²SCAN+rVV10 relaxation of the solid metal in our DFT code (1 atoms): 6 s on 8 vCPUs (AMD EPYC)."]}